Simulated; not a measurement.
{"material": "amorphous Co₄₁B₂₄Al₂₀Fe₁₅", "nominal_atomic_percent": {"Al": 20.0, "B": 24.0, "Co": 41.0, "Fe": 15.0}, "how_its_cells_were_made": "The learned potential PET-OMat-S 1.0 cooled 4 melts of about 100 atoms (starting temperature 2500 to 2800 K) at 68 to 76 K/ps, with its pressure corrected to DFT's, to 45% of their starting temperature, and then to 300 K in a few ps. VASP, in r²SCAN at one k-point, with collinear spin from a ferromagnetic start, then relaxed each glass's atoms and volume at 0 K. So fast a quench leaves more disorder than a real glass has, and the composition may really crystallise or unmix.", "cell": "Number 1 of 3. One cell's values scatter about the glass's.", "atoms_in_the_cell": {"Al": 20, "B": 24, "Co": 42, "Fe": 15}, "structure": {"method": "A learned potential's quench, relaxed in r²SCAN by VASP.", "cubic_cell_side_angstrom": 10.096, "positions_angstrom": {"Al": [[4.66, 8.08, 3.93], [2.75, 5.56, 7.32], [5.9, 3.43, 9.23], [3.96, 7.7, 6.72], [2.29, 5.73, 1.15], [1.93, 9.66, 6.85], [8.58, 5.61, 4.37], [0.87, 2.04, 6.22], [3.8, 2.31, 2.32], [0.33, 1.22, 2.96], [7.34, 7.83, 4.56], [6.75, 5.45, 1.14], [1.14, 9.45, 9.4], [3.45, 1.73, 6.48], [9.49, 5.18, 0.67], [6.11, 0.39, 2.17], [4.33, 1.25, 9.77], [4.37, 3.86, 4.94], [2.24, 9.47, 3.61], [0.22, 3.57, 4.15]], "B": [[7.6, 0.48, 8.14], [5.85, 7.04, 10.02], [4.29, 0.41, 3.67], [1.94, 3.38, 7.92], [8.64, 1.46, 9.19], [9.42, 2.92, 1.79], [3.44, 9.31, 10.08], [7.11, 4.37, 7.14], [8.29, 4.16, 8.41], [1.37, 2.94, 9.74], [6.76, 2.05, 5.67], [5.82, 3.16, 6.79], [0.75, 4.44, 7.18], [8.62, 9.66, 5.43], [7.93, 7.28, 7.99], [6.2, 3.85, 3.16], [5.84, 6.1, 5.35], [9.4, 8.1, 8.51], [5.51, 9.24, 6.74], [8.02, 9.02, 1.35], [1.8, 5.81, 4.59], [4.01, 5.83, 3.03], [0.68, 7.39, 2.08], [6.08, 9.67, 8.44]], "Co": [[7.88, 7.46, 10.05], [5.88, 7.6, 8.12], [8.66, 7.16, 2.27], [6.17, 2.77, 1.52], [4.06, 9.83, 5.51], [2.6, 4.44, 3.35], [5.96, 5.88, 3.45], [3.98, 3.41, 7.89], [1.38, 3.27, 1.74], [0.17, 1.54, 0.31], [5.41, 1.99, 4.09], [3.12, 7.45, 9.26], [10.06, 9.28, 1.66], [0.35, 5.86, 5.85], [0.41, 5.59, 2.94], [2.13, 3.98, 5.75], [1.94, 7.75, 5.45], [0.32, 7.26, 0.05], [6.76, 4.05, 5.08], [5.41, 8.98, 0.05], [8.73, 1.64, 5.41], [7.02, 5.58, 8.84], [9.02, 3.96, 6.35], [2.17, 8.35, 1.2], [1.4, 4.95, 9.23], [4.46, 5.55, 9.48], [3.99, 9.61, 8.16], [7.52, 6.22, 6.4], [7.65, 2.42, 7.63], [6.67, 1.1, 9.74], [2.46, 7.06, 3.15], [0.4, 9.99, 5.02], [1.28, 7.4, 7.85], [8.18, 4.27, 2.54], [2.53, 1.76, 4.24], [6.44, 8.03, 2.11], [4.6, 4.49, 1.69], [3.83, 6.07, 5.01], [4.05, 9.44, 1.98], [5.7, 1.15, 7.2], [8.79, 9.6, 9.68], [2.11, 1.47, 8.56]], "Fe": [[8.13, 3.19, 0.12], [0.06, 7.8, 4.04], [2.22, 0.74, 1.18], [9.96, 2.98, 8.41], [7.5, 8.99, 7.0], [6.57, 0.05, 5.02], [9.6, 0.39, 7.5], [8.38, 9.75, 3.35], [5.25, 5.26, 7.08], [7.74, 2.15, 3.45], [3.27, 3.45, 0.07], [8.3, 1.09, 1.38], [9.62, 8.03, 6.39], [4.44, 7.06, 1.43], [9.5, 5.88, 8.18]]}}, "density": {"method": "The volume that VASP's r²SCAN gave after the learned potential's quench.", "known_error": "Against 31 measured amorphous metals it was 3% high on average, and its root-mean-square error in a change was 9%.", "g_per_cm3": 6.63}}